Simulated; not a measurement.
{"formula": "Ti2Ir3Ga2", "space_group": "R-3m", "property": "relaxed structure and formation energy", "method": {"name": "r²SCAN", "program": "our DFT code", "known_error": "On alloys and other crystals with few anions or none in our tests, it missed measured formation enthalpies by 0.05 eV per atom and volumes by 1.5% on average. Its competing phases and elements may have used any of our builds. Put on one zero, their energies agreed within 0.13 meV per atom in nine of ten, but about one magnetic run in fifty ended in another state."}, "notes": ["A learned potential took the relaxation's first steps, and DFT finished it. No distortion of lower symmetry was looked for, except any that an order of spins or orbitals brings, so the crystal may be unstable against one.", "The values with spin–orbit coupling rest on a further run, with no atom moved. All the others leave it out. In our tests on six compounds, our DFT code and VASP differed by 0.01 eV per atom on average in the coupling's effect on the formation energy.", "The hull is built from a list of measured and predicted phases of these elements, in the same method. Most of those were relaxed by a learned potential and then loosely by DFT, which in a few left the potential's cell as it was.", "In our tests the cohesive energies of 22 transition metals missed by 0.4 eV per atom on average, and a compound carries its elements' errors in proportion.", "The states at the Fermi level are averaged over about 0.1 eV.", "A label such as Ir1 counts that element's sites, in the structure's order.", "The formation energy is relative to ω-Ti (lower in r²SCAN than its usual form), fcc Ir and α-Ga.", "Our list of phases has no other structure of this formula, so none was compared."], "structure": {"cell": {"a": 4.325, "c": 20.324}, "sites": [["Ti", "6c", 0, 0, 0.3848], ["Ir", "3a", 0, 0, 0], ["Ir", "6c", 0, 0, 0.2544], ["Ga", "6c", 0, 0, 0.1295]], "relaxed_in": "r²SCAN", "before_relaxation": {"source": "a calculated one from the Alexandria database", "space_group": "R-3m", "cell": {"a": 4.355, "c": 20.528}, "sites": [["Ti", "6c", 0, 0, 0.3845], ["Ir", "3a", 0, 0, 0], ["Ir", "6c", 0, 0, 0.2547], ["Ga", "6c", 0, 0, 0.1296]]}}, "values": {"formation_energy_eV_per_atom": -0.784, "energy_above_hull_meV_per_atom": 86, "cohesive_energy_eV_per_atom": 5.99, "band_gap_eV": 0.0, "states_at_fermi_level_per_eV_per_atom": 0.26, "unenhanced_sommerfeld_coefficient_mJ_per_K2_per_mol_of_atoms": 0.62, "density_g_per_cm3": 12.28, "volume_Å3_per_atom": 15.68, "magnetic_order": "none", "formation_energy_with_spin_orbit_eV_per_atom": -0.774, "band_gap_with_spin_orbit_eV": 0.0, "states_at_fermi_level_with_spin_orbit_per_eV_per_atom": 0.27, "dimensions_of_bonding": 3, "is_polar": false, "nearest_neighbours_Å": {"Ir–Ga": 2.54, "Ti–Ir": 2.56}, "neighbours": {"Ti": "7 Ir (3 at 2.56, 1 at 2.65 and 3 at 2.71 Å), 3 Ga at 2.96 Å and 3 Ti at 3.26 Å", "Ir1": "2 Ga at 2.63 Å, 6 Ti at 2.71 Å and 6 Ir at 2.97 Å", "Ir2": "4 Ga (1 at 2.54 and 3 at 2.70 Å), 4 Ti (3 at 2.56 and 1 at 2.65 Å) and 3 Ir at 2.97 Å", "Ga": "5 Ir (1 at 2.54, 1 at 2.63 and 3 at 2.70 Å), 3 Ga at 2.92 Å and 3 Ti at 2.96 Å"}, "lowest_mixture_of_other_formulas": [{"formula": "Ir2TiGa", "space_group": "I4/mmm", "share_of_atoms": 0.571, "formation_energy_eV_per_atom": -0.874, "structure_is_from": "OQMD"}, {"formula": "TiIrGa", "space_group": "P-62m", "share_of_atoms": 0.429, "formation_energy_eV_per_atom": -0.865, "structure_is_from": "Alexandria"}], "energy_above_that_mixture_meV_per_atom": 86}, "notes_on_the_results": {"notes": ["No lower state came from starting with parallel spins."]}, "run_times": {"relaxation_and_ground_state": ["The learned potential PET-MAD, first guess at the structure, which DFT may not use (7 atoms): 9 s on 4 vCPUs (AMD EPYC).", "Our DFT code, r²SCAN single point, 5 runs (7 atoms): from 7 s (320 k-points, light settings) to 16 s (864 k-points) on 4 vCPUs (Intel Xeon), summing to 55 s.", "Our DFT code, r²SCAN relaxation (7 atoms, 392 k-points, 5 steps): 16 s on 4 vCPUs (Intel Xeon).", "Our DFT code, r²SCAN single point with band energies (7 atoms, 500 k-points, bands at 213 k-points): 18 s on 4 vCPUs (Intel Xeon).", "Our DFT code, r²SCAN single point with density of states (7 atoms, 196 k-points, 1,568-point k-mesh for the density of states): 12 s on 4 vCPUs (Intel Xeon).", "Our DFT code, r²SCAN+SOC single point with density of states (7 atoms, 196 k-points, 1,568-point k-mesh for the density of states): 14 s on 16 vCPUs (Intel Xeon).", "Together these used 11 vCPU-minutes."]}}